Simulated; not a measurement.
{"formula": "Cu3NbO4", "space_group": "I-42m", "property": "surface energy and work function", "of": {"face": "(1 1 0)", "termination": "half a plane of Cu, with O at 0.10 Å beneath it as cut"}, "method": {"name": "r²SCAN on a slab", "program": "dft", "known_error": "In our r²SCAN tests, work functions were 0.2 eV too low on average and up to 0.7 (37 faces of 16 crystals), and five elements' mean surface energies within 21% of measurement; compounds' are untested."}, "notes": ["The surface stress is rough: in our test on one face of a metal, it went from 0.8 to 1.9 N/m with the mesh and the thickness.", "The cut leaves half of one plane on each side, and a face that ends in a whole plane can have very different values.", "The cut breaks 20.0 Cu–O (2.04 to 2.05 Å) bonds per nm², for the two new faces together.", "The slab is bare and stoichiometric. A learned potential (PET-OMat) chose its cut and starting positions, from which r²SCAN relaxed it, with its middle held. A reconstruction may have been missed, and no other thickness was tried.", "The remaining notes are on the crystal's structure and ground state.", "r²SCAN binds monovalent Cu in oxides too weakly against divalent Cu and the metal, by about 0.1 eV for each Cu atom in our test against measurement. So it makes Cu₂O unstable against CuO and Cu, though the real one is stable.", "r²SCAN puts Cu's and Ag's filled d levels too high, so such a compound's gap is typically 0.8 to 1.5 eV too narrow, and can close."], "caution": "Some of these results are doubtful; see the notes after them.", "structure": {"cell": {"a": 4.65, "c": 9.142}, "sites": [["Cu", "2a", 0, 0, 0], ["Cu", "4d", 0, 0.5, 0.25], ["Nb", "2b", 0, 0, 0.5], ["O", "8i", 0.2347, 0.2347, 0.3816]], "relaxed_in": "r²SCAN", "starting_structure": "a calculated one from the Open Quantum Materials Database", "slab": {"atoms": 32, "thickness_A": 13.2, "surface_cell": {"a": 5.63, "b": 5.63, "gamma": 108.5}}}, "values": {"surface_energy_J_per_m2": null, "work_function_eV": null, "tensile_surface_stress_averaged_over_directions_N_per_m": -1.7, "outer_atoms_move_out_from_slab_middle_A": {"Cu": -0.42}}, "ground_state": {"method": "r²SCAN", "program": "dft", "energy_above_hull_meV_per_atom": 206, "magnetic_order": "none"}, "notes_on_the_results": {"notes": ["Relaxed in a learned potential, the crystal would itself distort in this face's cell. That may have lowered the surface energy by up to 0.22 J/m², so it isn't given as a value. The slab's free planes may have distorted too, so its other values are less sure.", "The crystal has next to no gap, but the slab has one of 0.82 eV, and its Fermi level is taken at the middle of that. So its levels are unreliable, and aren't given as values.", "The atoms of so soft a crystal can stay where the learned potential left them, with forces under the limit, so the outer atoms' moves are unsure."]}, "run_times": {"this_property": ["The learned potential PET-OMat, first guess at the structure, which DFT may not use (8 atoms): 10 s on 4 vCPUs (AMD EPYC).", "The learned potential PET-OMat, screening and relaxations of candidate slabs, 3 runs (at most 112 atoms): from 2.2 min (1 face) to 6.5 min (13 faces) on 16 vCPUs, summing to 11 min.", "r²SCAN relaxation in a fixed cell (32 atoms, 49 k-points, cell with vacuum, 7 steps): 8.2 min on 4 vCPUs (Intel Xeon Platinum 8488C).", "r²SCAN single point, 3 runs: from 29 s (8 atoms, 2,000 k-points) to 6.1 min (32 atoms, 100 k-points, cell with vacuum) on 4 vCPUs (Intel Xeon), summing to 8.9 min.", "r²SCAN single point (16 atoms, 1,120 k-points): 6 s on one H100 GPU.", "r²SCAN single point with band energies (32 atoms, 100 k-points, bands at 38 k-points, cell with vacuum): 8.9 min on 4 vCPUs (Intel Xeon 6975P-C).", "r²SCAN relaxation in a fixed cell, 3 runs (cell with vacuum): from 67 s (32 atoms, 42 k-points, 7 steps) to 1.9 min (48 atoms, 35 k-points, 6 steps) on 16 vCPUs (AMD EPYC), summing to 4.6 min.", "r²SCAN single point, 4 runs: from 54 s (16 atoms, 1,152 k-points) to 2.0 min (48 atoms, 70 k-points, cell with vacuum) on 16 vCPUs (AMD EPYC), summing to 5.8 min.", "r²SCAN single point with band energies, 3 runs (cell with vacuum): from 88 s (32 atoms, 90 k-points, bands at 22 k-points) to 3.2 min (48 atoms, 70 k-points, bands at 29 k-points) on 16 vCPUs, summing to 6.8 min.", "Together these used 9.4 vCPU-hours and 6 s of an H100.", "These runs were for 4 cuts of its faces together."]}}